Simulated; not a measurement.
{"formula": "SrPdPuO6", "space_group": "P-31c", "property": "a calculation that gave no result", "of": {"calculation": "an absorption spectrum", "settings": {"gap": "HSE06", "wavelength": 589, "thickness": 500}}, "method": {"name": "an absorption spectrum, for the crystal as relaxed in r²SCAN", "program": "dft"}, "notes": ["The remaining notes are on the crystal's structure and ground state.", "A partly filled 5f shell has several states in r²SCAN, and a calculation can end in one that is up to 0.1 eV per atom above the lowest, with another gap and another ranking of the magnetic orders.", "With moments on an open 5f shell, the gap in r²SCAN was typically one to two thirds of HSE06's in our tests, both without spin–orbit coupling, which may narrow them.", "r²SCAN can choose the wrong magnetic order, or give one to a crystal that really has none."], "caution": "The crystal's structure or ground state is in some doubt; see the notes after the results.", "structure": {"cell": {"a": 5.312, "c": 10.962}, "sites": [["Sr", "2b", 0, 0, 0], ["Pd", "2c", "1/3", "2/3", 0.25], ["Pu", "2d", "2/3", "1/3", 0.25], ["O", "12i", -0.0077, 0.3582, 0.6477]], "relaxed_in": "r²SCAN", "starting_structure": "a calculated one from the Alexandria database"}, "ground_state": {"method": "r²SCAN", "program": "dft", "energy_above_hull_meV_per_atom": 69, "magnetic_order": "antiferromagnetic", "kind_of_order_is_decided_in_this_method": false}, "notes_on_the_results": {"notes": ["The electrons settled in another state when the spectrum was calculated.", "The remaining notes are on the crystal's structure and ground state.", "The ground state's moments on plutonium are the spins alone, without the orbital moments that spin–orbit coupling brings. The real moments on plutonium, and their order, may be quite different, or they may vanish.", "The magnetic order is undecided, since the lowest states are too close to rank with confidence.", "In its magnetic order, a distortion strains the crystal by up to 0.2% and shifts atoms by up to 0.03 Å, which is averaged out in the structure that is given."]}, "run_times": {"this_calculation": ["r²SCAN single point with independent-particle optics (36 atoms, 72 k-points, 1 k-point for the optics, 135 empty bands, spin-polarised): 2.4 min on 16 vCPUs (AMD EPYC)."]}}